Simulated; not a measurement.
{"material": "YCu", "space_group": "Pm-3m (221)", "method": "Plane-wave PAW DFT in our DFT code, on a perfect, fully ordered crystal, which may really be disordered, or stable only at another pressure or temperature. The main method, r²SCAN, relaxed it at 0 K within its space group, and searched its primitive cell for a lower electronic or magnetic state. Its Fermi surface is in r²SCAN, PBEsol, LAK (the meta-GGA of Lebeda, Aschebrock and Kümmel), HSE06 and r²SCAN with spin–orbit coupling, all from that structure and any moments, with no further search. Spin–orbit coupling is left out unless it's named. The interpolated bands were cut into sheets at a row of energies, for a thermal mean at 295 K, and Chambers's formula was summed over the electrons' semiclassical orbits on them, without magnetic breakdown. Except in any section on phonons, the scattering isn't calculated. Every state is assumed to have either the same mean free path λ or the same relaxation time, whose size then cancels from the weak-field Hall coefficient.", "definitions": "The Hall tensor R is that of E = (R B) × J, and is negative for electrons. Its mean is a third of its trace. The Hall density is 1/|eR|, from that mean, and counts the carriers only for a single round pocket. ρλ is the resistivity times an equal path, and its mean is that of the mean conductivity. The Hall mobility is the size of the mean R over the mean resistivity, so in an anisotropic metal it mixes directions. It's left out where the anisotropy is extreme, or puts it above the mobility for every choice of axes. The ballistic conductance is per area of the named plane. x lies along a, y in the plane of a and b, and z at right angles to both.", "tests": "Our tests, as shares of a Hall tensor's largest component (or of 0.5e-10 m³/C, if that is more), for assumed scattering: in the main method, finer meshes and sheets moved about 4,000 metals' tensors at 0 K by a median 0.3%, about one in 100 by over 10%, and the worst by 56%. Our own sum over the triangles stands in for the orbits where the usual sheets failed, where ρλ differs over tenfold between directions, or where the tensors at 0 and 295 K lie very far apart. In PBEsol, VASP with BoltzTraP2 repeated 131 cells of up to 8 atoms within a median 2.5% for equal paths and 5% for equal times, though a tenth were over about 20% off, and the worst 73%. The finer settings moved the mean transverse magnetoresistance at 100 T nm by a median 0.3% of itself and up to 20%, where it's over 0.001%. HSE06's k-mesh is twice as coarse as the others', and neither it nor the phonons' meshes were tested.", "lab_check": "Our Hall coefficients missed their lab check, which was fixed beforehand for equal paths. In 15 nonmagnetic compounds at room temperature, two of them silicides and none an aluminide, the main method's differed from the measured ones by a median 59%, with one sign wrong, and 5 of 14 elements' signs were wrong too. For equal times the compounds' differed by 57%, with no sign wrong. With the phonons' own scattering they differed by 39%, with no sign wrong, in the 14 that gave a value. Most of the measurements are of films or were read off figures, and three doubtful ones were left out. Other studies of three of our worst misses, which we looked for only afterwards, differ from those used by up to tenfold and lie nearer to ours, so these figures may overstate our errors up to twofold.", "series": ["The Cu–Y system: Hall coefficients", "Crystals in Pm-3m with 1 Cu and 1 X in the primitive cell: Hall coefficients", "Crystals in Pm-3m with 1 Y and 1 X in the primitive cell: Hall coefficients"], "doubts": ["Some of these results are doubtful; see the notes after them."], "with_the_phonons'_scattering": {"method": "The linearised Boltzmann equation was solved at 295 K, at each functional's own 0 K lattice and without spin–orbit coupling, with harmonic phonons and their couplings from density-functional perturbation theory. It leaves out thermal expansion, anharmonicity, defects and all other scattering. The mean free path is ρλ over the resistivity, averaged over three axes.", "doubts": ["Some of these results are doubtful; see the notes after them."], "by_method": {"r²SCAN": {"Hall_coefficient_1e-10_m3_C": 1.45, "resistivity_uohm_cm": 18.6, "mean_free_path_nm": 6.08, "Hall_mobility_cm2_V_s": 7.8, "cell_lengths_A": [3.464, 3.464, 3.464]}, "PBEsol": {"Hall_coefficient_1e-10_m3_C": 1.84, "resistivity_uohm_cm": 17.1, "mean_free_path_nm": 6.5, "Hall_mobility_cm2_V_s": 11.0, "cell_lengths_A": [3.425, 3.425, 3.425]}, "RPBE": {"Hall_coefficient_1e-10_m3_C": 1.83, "resistivity_uohm_cm": 17.0, "mean_free_path_nm": 7.03, "Hall_mobility_cm2_V_s": 11.0, "cell_lengths_A": [3.522, 3.522, 3.522]}}, "the_resistivity's_lab_check": "This method missed its lab check. At room temperature the main method differed from the measured phonon-limited resistivities of 10 compounds by a factor of 1.6 on average (7 too low). Studies of one compound can differ by 70%. It differed from 16 less certain values, most of which include defects' resistance, by a factor of 1.9 on average (15 too low).", "notes_on_the_results": {"doubts": ["In r²SCAN the program warned that its phonons hadn't converged with their meshes."]}}, "Hall_coefficient_at_295_K_for_assumed_scattering_1e-10_m3_C": {"r²SCAN": {"equal_mean_free_paths": 1.19, "equal_relaxation_times": 0.982}, "PBEsol": {"equal_mean_free_paths": 1.38, "equal_relaxation_times": 1.35}, "LAK": {"equal_mean_free_paths": 1.06, "equal_relaxation_times": 0.776}, "HSE06": {"equal_mean_free_paths": 1.19, "equal_relaxation_times": 1.06}, "r²SCAN with spin–orbit coupling": {"equal_mean_free_paths": 1.18, "equal_relaxation_times": 0.947}}, "its_mean_for_equal_paths": {"sign": "All 5 methods with a value have it positive, though they share that assumption.", "range_across_methods_1e-10_m3_C": 0.32, "as_percent_of_their_mean_size": 27.0}, "from_that_mean": {"r²SCAN": {"sign": "as of holes", "Hall_density_1e22_per_cm3": 5.27, "Hall_density_per_atom": 1.09, "Hall_mobility_for_each_nm_of_path_cm2_V_s": 1.05}, "PBEsol": {"sign": "as of holes", "Hall_density_1e22_per_cm3": 4.53, "Hall_density_per_atom": 0.942, "Hall_mobility_for_each_nm_of_path_cm2_V_s": 1.2}, "LAK": {"sign": "as of holes", "Hall_density_1e22_per_cm3": 5.88, "Hall_density_per_atom": 1.22, "Hall_mobility_for_each_nm_of_path_cm2_V_s": 0.949}, "HSE06": {"sign": "as of holes", "Hall_density_1e22_per_cm3": 5.25, "Hall_density_per_atom": 1.09, "Hall_mobility_for_each_nm_of_path_cm2_V_s": 1.04}, "r²SCAN with spin–orbit coupling": {"sign": "as of holes", "Hall_density_1e22_per_cm3": 5.3, "Hall_density_per_atom": 1.1, "Hall_mobility_for_each_nm_of_path_cm2_V_s": 1.04}}, "by_band_in_r²SCAN_for_equal_paths": {"about": "The bands near the Fermi level, upwards in energy, but for those with next to no part. Two that a screw axis sticks together on a face of the zone count as one.", "bands": [{"percent_of_the_conductivity": 59.2, "part_of_the_mean_Hall_coefficient_1e-10_m3_C": 2.25}, {"percent_of_the_conductivity": 40.8, "part_of_the_mean_Hall_coefficient_1e-10_m3_C": -1.06}]}, "magnetoresistance": {"about": "The rise of the resistivity in a field, in % and to no finer than 0.001, for equal paths. It depends only on the field times the path. A mean is over fields and currents along x, y and z. These values have no lab check.", "transverse_mean": {"r²SCAN": {"100 T nm": 0.33, "1000 T nm": 16.0}, "PBEsol": {"100 T nm": 0.29, "1000 T nm": 16.0}, "LAK": {"100 T nm": 0.38, "1000 T nm": 16.0}, "HSE06": {"100 T nm": 0.36, "1000 T nm": 16.0}, "r²SCAN with spin–orbit coupling": {"100 T nm": 0.32, "1000 T nm": 16.0}}, "longitudinal_mean": {"r²SCAN": {"100 T nm": 0.062, "1000 T nm": 1.6}, "PBEsol": {"100 T nm": 0.047, "1000 T nm": 1.7}, "LAK": {"100 T nm": 0.086, "1000 T nm": 1.9}, "HSE06": {"100 T nm": 0.072, "1000 T nm": 1.8}, "r²SCAN with spin–orbit coupling": {"100 T nm": 0.055, "1000 T nm": 1.6}}}, "Fermi_surface": {"r²SCAN": {"rho_lambda_1e-16_ohm_m2": 11.3, "mean_speed_1e5_m_s": 6.6, "ballistic_conductance_1e15_S_m2": {"(001)": 0.603, "(110)": 0.667, "(111)": 0.696}}, "PBEsol": {"rho_lambda_1e-16_ohm_m2": 11.5, "mean_speed_1e5_m_s": 6.1, "ballistic_conductance_1e15_S_m2": {"(001)": 0.597, "(110)": 0.656, "(111)": 0.687}}, "LAK": {"rho_lambda_1e-16_ohm_m2": 11.2, "mean_speed_1e5_m_s": 6.64, "ballistic_conductance_1e15_S_m2": {"(001)": 0.606, "(110)": 0.673, "(111)": 0.7}}, "HSE06": {"rho_lambda_1e-16_ohm_m2": 11.4, "mean_speed_1e5_m_s": 7.51, "ballistic_conductance_1e15_S_m2": {"(001)": 0.595, "(110)": 0.66, "(111)": 0.688}}, "r²SCAN with spin–orbit coupling": {"rho_lambda_1e-16_ohm_m2": 11.3, "mean_speed_1e5_m_s": 6.58, "ballistic_conductance_1e15_S_m2": {"(001)": 0.6, "(110)": 0.664, "(111)": 0.695}}}, "at_0_K": {"Hall_coefficient_1e-10_m3_C": {"r²SCAN": {"equal_mean_free_paths": 1.19, "equal_relaxation_times": 0.99}}, "largest_change_of_a_component_with_finer_meshes_and_sheets_in_r²SCAN": {"equal_mean_free_paths": {"1e-10_m3_C": 0.0, "percent_of_the_largest_component": 0.0}, "equal_relaxation_times": {"1e-10_m3_C": 0.001, "percent_of_the_largest_component": 0.1}}}, "copper_calculated_likewise": {"Hall_coefficient_at_295_K_1e-10_m3_C": {"with_the_phonons'_scattering": {"r²SCAN": -0.399, "PBEsol": -0.389, "RPBE": -0.477}, "equal_mean_free_paths": {"r²SCAN": -0.357, "PBEsol": -0.358, "LAK": -0.35, "HSE06": -0.375}, "equal_relaxation_times": {"r²SCAN": -0.452, "PBEsol": -0.453, "LAK": -0.444, "HSE06": -0.472}}, "transverse_magnetoresistance_at_100_T_nm_percent": {"r²SCAN": 0.027, "PBEsol": 0.027, "LAK": 0.027, "HSE06": 0.028}}, "structure_in_r²SCAN": {"conventional_cell": {"lengths_A": [3.4635, 3.4635, 3.4635], "angles_deg": [90.0, 90.0, 90.0]}, "primitive_vectors_A": [[3.4635, 0.0, 0.0], [0.0, 3.4635, 0.0], [0.0, 0.0, 3.4635]], "fractional_sites": [["Y", 0.0, 0.0, 0.0], ["Cu", 0.5, 0.5, 0.5]]}, "notes_on_the_results": {"doubts": ["In HSE06 the program warned of a possible lower state, with a gap or unpaired spins, though true metals can get that warning too. None was searched for."]}, "run_times": ["r²SCAN relaxation of the crystal, with a search for lower electronic states, in our DFT code (2 atoms): 19 s on 32 vCPUs (AMD EPYC 9755).", "r²SCAN Fermi sheets at 295 K, with their orbits in a magnetic field, in our DFT code (2 atoms): 40 s on 16 vCPUs (AMD EPYC 9755).", "r²SCAN Fermi sheets at 0 K, with their orbits in a magnetic field, in our DFT code, 2 runs (2 atoms): 13 to 17 s each on 16 vCPUs (AMD EPYC 9755, Intel Xeon).", "PBEsol Fermi sheets at 295 K, with their orbits in a magnetic field, in our DFT code (2 atoms): 15 s on 16 vCPUs (AMD EPYC 9755).", "LAK Fermi sheets at 295 K, with their orbits in a magnetic field, in our DFT code (2 atoms): 15 s on 16 vCPUs (AMD EPYC 9R45).", "HSE06 Fermi sheets at 295 K, with their orbits in a magnetic field, in our DFT code (2 atoms): 20 s on 16 vCPUs (Intel Xeon).", "r²SCAN with spin–orbit coupling Fermi sheets at 295 K, with their orbits in a magnetic field, in our DFT code (2 atoms): 23 s on 16 vCPUs (AMD EPYC).", "r²SCAN phonons and their Hall coefficient, in our DFT code (2 atoms): 99 s on 32 vCPUs (Intel Xeon).", "PBEsol relaxation of the crystal, with a search for lower electronic states, in our DFT code (2 atoms): 17 s on 32 vCPUs (AMD EPYC).", "PBEsol phonons and their Hall coefficient, in our DFT code (2 atoms): 120 s on 32 vCPUs (Intel Xeon).", "RPBE relaxation of the crystal, with a search for lower electronic states, in our DFT code (2 atoms): 25 s on 32 vCPUs (Intel Xeon).", "RPBE phonons and their Hall coefficient, in our DFT code (2 atoms): 87 s on 32 vCPUs (Intel Xeon)."]}